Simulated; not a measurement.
{"formula": "Nd3CuSnSe7", "space_group": "P6_3", "property": "band gap", "method": {"name": "HSE06, without phonons or spin–orbit coupling, but for the values that name the coupling", "program": "our DFT code", "known_error": "In our tests on 80 compounds of Cu or Ag, HSE06 missed the measured gap by 0.35 eV on average, and was usually too narrow."}, "notes": ["HSE06's band edges were sought on its k-mesh, at points where the ground state's bands lie at or near their edges, and where its own levels pointed to a narrower gap. So a place that symmetry doesn't fix is usually taken from those bands, and is only rough.", "Real 4f levels can lie within the gap, and absorb light below it.", "Coordinates of k are in the reciprocal axes of the conventional cell.", "The remaining notes are on the crystal's structure and ground state.", "Nd is calculated as trivalent, with its 4f electrons held in the core, so their moment and levels are left out. Its PAW file is pslibrary's, regenerated with an added f projector that was set by agreement with VASP.", "The ground state's values with spin–orbit coupling are our DFT code's without it, plus the changes that VASP finds in r²SCAN, since our DFT code can't add it with our PAW files that hold 4f electrons in the core."], "structure": {"cell": {"a": 10.526, "c": 6.312}, "sites": [["Nd", "6c", 0.1405, 0.3566, 0], ["Cu", "2a", 0, 0, 0.4463], ["Sn", "2b", "1/3", "2/3", 0.5774], ["Se", "2b", "1/3", "2/3", 0.1831], ["Se", "6c", 0.0833, 0.5678, 0.7482], ["Se", "6c", 0.1038, 0.2575, 0.4618]], "relaxed_in": "r²SCAN+rVV10", "starting_structure": "a calculated one from the Materials Project"}, "values": {"band_gap_eV": 2.15, "gap_type": "indirect, but nearly direct", "valence_top_at": "near k = (0, 0, 0.25)", "conduction_bottom_at": "near k = (0, 0, 0.34)", "least_direct_gap_eV": 2.16, "least_direct_gap_at": "near k = (0, 0, 0.34)", "band_gap_with_spin_orbit_eV": 2.07, "least_direct_gap_with_spin_orbit_eV": 2.09}, "ground_state": {"method": "r²SCAN+rVV10", "program": "our DFT code", "energy_above_hull_meV_per_atom": 0, "band_gap_eV": 1.57, "band_gap_with_spin_orbit_eV": 1.49, "magnetic_order_without_4f_moments": "none"}, "notes_on_the_results": {"notes": ["At their nearest, the two edges' k-points lie 0.09 Å⁻¹ apart.", "The gap with spin–orbit coupling is HSE06's, less the 0.08 eV that the coupling takes from the gap in VASP's r²SCAN on this structure. That is only an estimate. The least direct gap with it is estimated in the same way. The coupling can't be added in our DFT code, since our PAW files with 4f electrons in the core are only scalar-relativistic."]}, "run_times": {"this_property": ["Our DFT code, HSE06 single point with band energies (24 atoms, 36 k-points, bands at 4 k-points): 6.7 min on 32 vCPUs (Intel Xeon)."]}}